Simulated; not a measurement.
{"material": "amorphous SiO₂/largely crystalline HfO₂ with an oxide layer of 75% Tm and 25% C", "family": "dipole layers between amorphous silica and largely crystalline hafnia", "design": {"dopant": "Tm", "codopant": "C", "share": 25}, "added_cations_1e14_per_cm2": {"C": 1.81, "Tm": 5.44}, "method": "Learned potentials made this structure. NEP89 quenched the two films, and PET-MAD relaxed them, and then, with every mass set to 25 u, melted the middle of the stack at 5000 K, held it at 3200 K for 4.5 ps, cooled it to 1400 K in 9 ps and then to 100 K, and relaxed it. r²SCAN in our DFT code at 500 eV (PAW, Γ point, dipole correction) then relaxed it for up to 12 steps, towards 0.12 eV/Å. Atoms tagged 0 stayed where the potentials put them, and those tagged 2 moved as one body. The undoped stacks' and crystalline oxides' values were calculated beforehand in our DFT code, with the same PAW files. A threshold shift is the vacuum step of a blank, which is the same stack with a layer of HfO₂, less this stack's. The learned potential is poor for open 4f shells, so it melted Lu in place of Tm, and only the DFT relaxation tells the two apart. There Tm is trivalent, with its 4f electrons held in the core, so their levels are left out of the gap. In trials with C alone, no chain of bonds joined the silica to the hafnia in 12 of 16 cells. The shift of such a cell is that of two separate faces with the oxide between them, and not of a bonded gate stack. About half of the carbon was free CO₂.", "check_against_measurements": "This method missed its check: for six elements, differences between mean shifts were 0.32 V off, where 0.25 was allowed and predicting no change gives 0.44. That supports a large change's direction, and not its size. The other quantities are unchecked. No measured shift was compared for C. No measured shift was compared for Tm.", "limits": "There is no silicon channel, gate metal or fixed charge, and the layer was put at the interface by hand. The potentials have no explicit long-range electrostatics. PET-MAD's energies favour large dipoles more than r²SCAN's do, so it probably exaggerates differences between layers. The slab's free faces can set its gap. The melt's height is fixed by an assumed volume for each oxide, which the added thickness mostly repeats.", "note": "This is one small glass. Its step scatters from glass to glass by 0.6 to 1.2 V, depending on the layer, so only the mean of many is a prediction. A state's shares are as our DFT code divides it among the atoms, and another division would give other shares.", "caution": "Some of these results are doubtful; see the notes after them.", "zero_of_the_shifts": "The blank only adds HfO₂ to HfO₂, which should shift nothing, yet its vacuum step lies 0.26 ± 0.05 V from that of the stack with no layer, for an unknown cause. So the zero of these shifts is unsure by about that much, and those from the blank were mostly more negative than the measured ones.", "threshold_shift_of_all_cells_V": {"mean": -0.318, "standard_error": 0.092, "cells": 124, "mean_from_the_stack_with_no_layer": -0.047}, "r2SCAN": {"vacuum_step_hafnia_less_silica_eV": -0.654, "slab_gap_eV": 4.063, "highest_filled_state_shares": {"O": 0.96, "Si": 0.0, "Hf": 0.04, "Tm": 0.0, "C": 0.0}, "lowest_empty_state_shares": {"O": 0.53, "Si": 0.02, "Hf": 0.34, "Tm": 0.05, "C": 0.06}, "threshold_shift_V": -0.938, "largest_force_left_eV_per_angstrom": 0.101, "dopants": {"C": {"effective_coordination_number": 3.0, "oxygen_bond_angstrom": 1.284, "share_of_its_oxygens_on_Si": 0.17, "share_of_its_oxygens_on_Hf": 0.33}, "Tm": {"effective_coordination_number": 5.53, "oxygen_bond_angstrom": 2.225, "share_of_its_oxygens_on_Si": 0.44, "share_of_its_oxygens_on_Hf": 0.52}}, "Si_O_Si_bridges": 42, "oxygens_on_one_Si": 12, "O_O_bonds": 0}, "structure_from_the_learned_potentials": {"cell_angstrom": [10.5, 10.5, 29.0], "elements": "O O O Si O Si O Si O O O Si Si O Si O Si O O Si O O O Si Si O O O Si Si O Si O Si O Si O Si O Si O O Si O Si O O O O Si O O O O O O O O O O Si O Si O Si O O O O O Si O O O O O Hf O Hf Hf Hf Hf O O O O Hf O O Hf O O Hf O O Hf O O Hf O O O Hf O O O O Hf O Hf Hf O O O Hf O Hf O Hf O Hf O O Hf O O O O O O O O O O Hf Hf O Hf O Hf O O Hf O O O O O O Tm O Tm C O O O O Tm C O O Tm Tm Tm O", "tags": "000101100101110000010110110111000110101010011011010010101100001101010001111121112211212122222212221121112121221222111212111222212112112122122112111111111111111111111", "positions_angstrom": [[5.747, 2.725, 7.438], [1.735, 3.892, 5.469], [0.318, 4.396, 7.616], [6.362, 2.988, 8.882], [6.294, 5.914, 7.298], [5.072, 3.979, 11.442], [1.917, 4.069, 9.611], [0.259, 4.372, 5.989], [9.318, 0.576, 5.208], [8.373, 6.073, 12.3], [5.131, 6.697, 5.202], [1.055, 9.248, 11.875], [0.632, 4.91, 9.118], [3.045, 1.891, 10.831], [8.843, 1.992, 5.868], [10.344, 5.91, 5.585], [7.461, 5.685, 8.4], [9.013, 8.357, 5.848], [1.593, 8.544, 7.572], [6.25, 9.352, 11.282], [6.5, 4.325, 5.247], [5.48, 9.17, 9.861], [0.44, 10.096, 16.487], [5.953, 2.95, 5.849], [1.535, 8.03, 9.145], [6.622, 7.903, 11.835], [3.918, 0.04, 8.435], [9.944, 4.467, 10.228], [9.876, 3.543, 11.573], [4.231, 8.954, 8.823], [9.634, 3.344, 5.378], [9.035, 6.769, 6.05], [1.346, 0.962, 8.24], [2.385, 3.314, 10.958], [5.482, 10.033, 12.588], [6.416, 5.857, 5.669], [0.744, 8.893, 10.279], [2.049, 9.017, 6.089], [7.06, 1.639, 9.431], [10.226, 0.905, 8.271], [7.274, 6.446, 9.8], [4.352, 7.884, 7.541], [3.193, 3.701, 6.198], [0.957, 6.5, 9.155], [7.101, 6.405, 11.429], [0.735, 9.336, 5.232], [3.071, 8.196, 9.667], [5.918, 5.318, 11.758], [9.304, 1.963, 7.437], [8.219, 1.106, 10.401], [8.743, 6.346, 7.622], [9.842, 10.011, 7.544], [0.96, 3.177, 11.88], [4.4, 3.028, 5.284], [10.274, 9.869, 12.601], [3.531, 5.275, 6.678], [5.246, 3.579, 9.87], [3.488, 4.285, 11.698], [7.236, 1.981, 5.533], [2.794, 10.474, 6.197], [9.833, 9.723, 5.944], [7.792, 6.409, 5.094], [0.899, 1.164, 16.329], [8.464, 6.264, 16.397], [3.943, 6.858, 6.305], [9.672, 0.862, 9.771], [7.516, 4.09, 8.717], [9.418, 3.823, 13.119], [2.828, 7.73, 5.491], [3.059, 2.506, 7.32], [2.815, 0.906, 7.549], [7.574, 10.323, 11.126], [2.536, 0.992, 16.24], [10.331, 7.646, 14.241], [5.638, 2.729, 12.328], [9.206, 8.054, 20.291], [0.432, 5.581, 23.475], [9.971, 4.313, 15.678], [0.253, 6.855, 19.677], [6.267, 10.054, 14.548], [2.183, 8.245, 22.371], [7.431, 5.582, 23.475], [5.189, 1.247, 14.788], [7.105, 8.215, 18.166], [7.432, 6.834, 21.892], [5.794, 0.462, 19.303], [9.181, 8.245, 22.374], [5.464, 3.012, 20.168], [7.43, 4.11, 22.088], [5.678, 2.994, 22.377], [0.43, 9.36, 22.088], [9.18, 4.434, 23.903], [7.433, 0.329, 23.481], [7.429, 1.583, 21.9], [2.842, 2.478, 13.943], [0.431, 0.328, 23.482], [5.686, 9.682, 23.903], [2.181, 4.431, 23.905], [3.815, 2.427, 15.67], [5.652, 5.918, 17.161], [7.434, 9.362, 22.084], [5.512, 8.177, 20.19], [7.443, 7.084, 19.813], [7.503, 3.724, 17.818], [5.676, 1.626, 23.854], [3.817, 7.788, 18.125], [2.18, 6.874, 23.843], [2.103, 8.997, 17.306], [5.681, 6.876, 23.845], [3.93, 5.581, 23.473], [5.712, 4.166, 18.521], [3.928, 4.108, 22.085], [9.179, 9.68, 23.906], [9.183, 1.624, 23.854], [1.987, 3.609, 18.27], [0.568, 4.972, 18.583], [5.266, 9.356, 18.422], [2.179, 1.621, 23.856], [6.836, 7.408, 16.355], [5.679, 4.436, 23.899], [4.147, 1.528, 19.678], [5.892, 5.672, 19.836], [7.747, 8.655, 14.915], [2.179, 2.991, 22.38], [0.431, 6.833, 21.89], [3.932, 6.834, 21.89], [2.184, 9.679, 23.901], [7.862, 0.724, 14.278], [9.184, 6.874, 23.847], [2.572, 7.797, 15.883], [4.854, 4.464, 15.071], [0.431, 1.581, 21.898], [2.163, 7.466, 20.287], [7.039, 4.325, 14.585], [9.179, 2.993, 22.379], [3.979, 6.701, 19.813], [3.928, 1.582, 21.898], [5.684, 8.245, 22.371], [3.388, 10.301, 18.566], [3.933, 0.328, 23.481], [3.936, 9.361, 22.087], [0.725, 7.921, 18.14], [9.183, 4.69, 17.465], [0.431, 4.108, 22.088], [0.807, 5.783, 13.619], [2.462, 4.051, 16.196], [0.199, 1.577, 14.92], [2.406, 9.993, 12.246], [3.456, 5.147, 18.587], [9.648, 9.901, 14.547], [5.559, 9.204, 16.293], [7.48, 2.589, 13.387], [0.675, 7.052, 13.472], [6.056, 6.293, 14.625], [8.834, 5.837, 19.162], [1.298, 7.644, 12.521], [8.647, 2.355, 11.429], [3.728, 1.033, 12.588], [5.96, 5.022, 14.758], [2.431, 2.733, 19.998], [4.242, 2.703, 17.814], [0.967, 3.545, 14.325], [3.584, 6.064, 16.521], [9.009, 5.749, 14.298], [0.64, 2.246, 17.516]]}, "structure_after_r2SCAN": {"cell_angstrom": [10.5, 10.5, 29.0], "elements": "O O O Si O Si O Si O O O Si Si O Si O Si O O Si O O O Si Si O O O Si Si O Si O Si O Si O Si O Si O O Si O Si O O O O Si O O O O O O O O O O Si O Si O Si O O O O O Si O O O O O Hf O Hf Hf Hf Hf O O O O Hf O O Hf O O Hf O O Hf O O Hf O O O Hf O O O O Hf O Hf Hf O O O Hf O Hf O Hf O Hf O O Hf O O O O O O O O O O Hf Hf O Hf O Hf O O Hf O O O O O O Tm O Tm C O O O O Tm C O O Tm Tm Tm O", "tags": "000101100101110000010110110111000110101010011011010010101100001101010001111121112211212122222212221121112121221222111212111222212112112122122112111111111111111111111", "positions_angstrom": [[5.747, 2.725, 7.438], [1.735, 3.892, 5.469], [0.318, 4.396, 7.616], [6.348, 3.002, 8.878], [6.294, 5.914, 7.298], [5.024, 4.011, 11.382], [1.901, 4.136, 9.586], [0.259, 4.372, 5.989], [9.318, 0.576, 5.208], [8.357, 6.052, 12.192], [5.131, 6.697, 5.202], [1.03, 9.276, 11.801], [0.601, 4.944, 9.105], [2.981, 1.925, 10.727], [8.843, 1.992, 5.868], [10.344, 5.91, 5.585], [7.461, 5.685, 8.4], [9.013, 8.357, 5.848], [1.593, 8.544, 7.572], [6.25, 9.344, 11.219], [6.5, 4.325, 5.247], [5.498, 9.155, 9.801], [0.367, 10.052, 16.317], [5.953, 2.95, 5.849], [1.524, 8.038, 9.133], [6.599, 7.908, 11.809], [3.918, 0.04, 8.435], [9.896, 4.492, 10.175], [9.809, 3.57, 11.516], [4.22, 8.951, 8.809], [9.634, 3.344, 5.378], [9.035, 6.769, 6.05], [1.346, 0.962, 8.24], [2.337, 3.348, 10.915], [5.448, 10.047, 12.48], [6.416, 5.857, 5.669], [0.718, 8.936, 10.211], [2.049, 9.017, 6.089], [7.018, 1.636, 9.416], [10.226, 0.905, 8.271], [7.23, 6.479, 9.761], [4.352, 7.884, 7.541], [3.193, 3.701, 6.198], [0.915, 6.53, 9.137], [7.061, 6.414, 11.38], [0.735, 9.336, 5.232], [3.063, 8.188, 9.656], [5.866, 5.346, 11.704], [9.304, 1.963, 7.437], [8.198, 1.111, 10.369], [8.743, 6.346, 7.622], [9.842, 10.011, 7.544], [0.898, 3.204, 11.811], [4.4, 3.028, 5.284], [10.248, 9.915, 12.493], [3.531, 5.275, 6.678], [5.205, 3.622, 9.811], [3.445, 4.305, 11.662], [7.236, 1.981, 5.533], [2.794, 10.474, 6.197], [9.833, 9.723, 5.944], [7.792, 6.409, 5.094], [0.873, 1.1, 16.14], [8.318, 6.25, 16.269], [3.943, 6.858, 6.305], [9.663, 0.884, 9.762], [7.516, 4.09, 8.717], [9.355, 3.838, 13.059], [2.828, 7.73, 5.491], [3.059, 2.506, 7.32], [2.815, 0.906, 7.549], [7.58, 10.301, 11.066], [2.501, 0.93, 15.984], [10.264, 7.668, 14.125], [5.591, 2.744, 12.234], [9.043, 8.025, 20.057], [0.255, 5.532, 23.251], [9.868, 4.306, 15.574], [0.082, 6.811, 19.473], [6.205, 10.07, 14.429], [2.006, 8.196, 22.146], [7.254, 5.532, 23.251], [5.196, 1.324, 14.636], [6.959, 8.215, 17.98], [7.256, 6.785, 21.667], [5.627, 0.446, 19.072], [9.004, 8.196, 22.149], [5.292, 2.966, 19.955], [7.253, 4.061, 21.863], [5.502, 2.945, 22.153], [0.254, 9.311, 21.863], [9.003, 4.384, 23.678], [7.256, 0.28, 23.257], [7.252, 1.534, 21.675], [2.78, 2.48, 13.78], [0.255, 0.279, 23.257], [5.509, 9.633, 23.678], [2.005, 4.382, 23.68], [3.743, 2.432, 15.497], [5.524, 5.903, 16.957], [7.257, 9.313, 21.86], [5.334, 8.145, 19.971], [7.278, 7.063, 19.612], [7.336, 3.674, 17.628], [5.5, 1.577, 23.629], [3.675, 7.747, 17.898], [2.003, 6.825, 23.618], [1.982, 8.913, 17.123], [5.504, 6.828, 23.62], [3.753, 5.532, 23.249], [5.547, 4.128, 18.337], [3.751, 4.059, 21.86], [9.002, 9.631, 23.681], [9.006, 1.575, 23.629], [1.846, 3.598, 18.092], [0.396, 4.907, 18.431], [5.113, 9.329, 18.225], [2.002, 1.572, 23.631], [6.704, 7.401, 16.185], [5.502, 4.387, 23.675], [3.97, 1.48, 19.484], [5.723, 5.644, 19.625], [7.657, 8.651, 14.782], [2.002, 2.942, 22.156], [0.254, 6.784, 21.665], [3.755, 6.785, 21.665], [2.007, 9.63, 23.676], [7.813, 0.709, 14.18], [9.007, 6.826, 23.623], [2.465, 7.787, 15.644], [4.732, 4.491, 14.854], [0.254, 1.532, 21.674], [1.996, 7.448, 20.056], [6.938, 4.386, 14.459], [9.002, 2.944, 22.154], [3.819, 6.672, 19.597], [3.752, 1.533, 21.673], [5.507, 8.196, 22.146], [3.216, 10.256, 18.383], [3.757, 0.28, 23.256], [3.759, 9.312, 21.862], [0.589, 7.793, 17.885], [9.01, 4.666, 17.323], [0.254, 4.059, 21.863], [0.75, 5.802, 13.518], [2.345, 4.036, 15.993], [0.137, 1.548, 14.764], [2.403, 9.987, 12.145], [3.323, 5.12, 18.362], [9.569, 9.886, 14.434], [5.424, 9.206, 16.107], [7.405, 2.594, 13.356], [0.62, 7.069, 13.369], [5.918, 6.335, 14.441], [8.659, 5.788, 19.007], [1.251, 7.665, 12.427], [8.584, 2.384, 11.373], [3.719, 1.057, 12.464], [5.843, 5.065, 14.583], [2.27, 2.722, 19.809], [4.083, 2.672, 17.619], [0.891, 3.542, 14.223], [3.456, 6.032, 16.276], [8.96, 5.78, 14.209], [0.626, 2.154, 17.344]]}, "notes_on_the_results": {"known_limit": "Where our DFT code holds a lanthanide's 4f shell in the core, it uses pslibrary's PAW files with an added f projector. That projector was set by agreement with VASP, so a repeat in VASP isn't wholly independent. "}, "run_times": ["melt and quench of 2 cells with the learned potential PET-MAD, 64 runs (165 atoms): 2,733 to 6,020 s each on 4 vCPUs (AMD EPYC).", "r²SCAN relaxation in our DFT code, 126 runs (165 atoms): 150 to 1,183 s each on 16 vCPUs (AMD EPYC, Intel Xeon).", "HSE06 single point in our DFT code, 4 runs (165 atoms): 540 to 1,807 s each on 16 vCPUs (AMD EPYC, Intel Xeon)."]}